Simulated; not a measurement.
{"formula": "BaGaB4O8(OH)·H2O", "space_group": "C2/c", "property": "spin–orbit splittings at the band edges", "method": {"name": "r²SCAN with spin–orbit coupling", "program": "dft", "known_error": "In our tests on 11 semiconductors with no atom heavier than tellurium, r²SCAN's split-off energies were typically 5% under the measured ones (in Carrier and Wei, arXiv:cond-mat/0403409), while its gaps are usually too narrow, and its spin splittings have had only one test against measurement (Sakano et al., arXiv:1205.3005)."}, "notes": ["The bands, and so the gap, were made self-consistent with spin–orbit coupling, with no atom moved.", "The crystal has an inversion, which with time reversal keeps every level twofold, so no band's spins are split.", "Coordinates of k are in the reciprocal axes of the conventional cell.", "The remaining notes are on the crystal's structure and ground state.", "The gap in r²SCAN is typically 20 to 30% too narrow, by our tests."], "values": {"r²SCAN_gap_without_the_coupling_eV": 5.87, "r²SCAN_gap_with_the_coupling_eV": 5.87, "valence_top_at": "zone-boundary point k = (0.5, 0.5, 0)", "conduction_bottom_at": "Γ", "valence_spin_splitting_meV": 0, "valence_spin_splitting_coefficient_α_eV_Å": 0, "conduction_spin_splitting_meV": 0, "conduction_spin_splitting_coefficient_α_eV_Å": 0}, "structure": {"cell": {"a": 12.432, "b": 7.144, "c": 19.398, "beta": 107.2}, "sites": [["Ba", "8f", 0.2059, 0.1757, 0.1023], ["Ga", "8f", 0.1457, 0.1819, 0.4413], ["H", "8f", 0.0426, 0.2039, 0.202], ["H", "8f", 0.0993, 0.0817, 0.7942], ["H", "8f", 0.1528, 0.1923, 0.7424], ["B", "8f", 0.0105, 0.4881, 0.0781], ["B", "8f", 0.0526, 0.1916, 0.928], ["B", "8f", 0.153, 0.2556, 0.6033], ["B", "8f", 0.1657, 0.2292, 0.2949], ["O", "8f", 0.0122, 0.3056, 0.4378], ["O", "8f", 0.0549, 0.1293, 0.5903], ["O", "8f", 0.0764, 0.3833, 0.928], ["O", "8f", 0.101, 0.1706, 0.3358], ["O", "8f", 0.1198, 0.4531, 0.5972], ["O", "8f", 0.1243, 0.2292, 0.2203], ["O", "8f", 0.129, 0.2026, 0.7862], ["O", "8f", 0.1446, 0.0799, 0.9505], ["O", "8f", 0.2131, 0.2074, 0.551], ["O", "8f", 0.2247, 0.2109, 0.6769]], "relaxed_in": "r²SCAN", "starting_structure": "a calculated one from the Materials Project"}, "ground_state": {"method": "r²SCAN", "program": "dft", "energy_above_hull_meV_per_atom": 1, "magnetic_order": "none"}, "notes_on_the_results": {"notes": ["Without the coupling, neither edge is a threefold level that lies clear of the other bands, so no split-off energy is given."]}, "run_times": {"this_property": ["r²SCAN+SOC single point with band energies (76 atoms, 15 k-points, with a search for the band edges over many further k-points): 88 s on 16 vCPUs (Intel Xeon)."]}}